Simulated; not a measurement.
{"formula": "RbCrMo2O8", "space_group": "P-3", "property": "relaxed structure and formation energy", "method": {"name": "r²SCAN+U (U = 1 eV on Cr and 2.7 eV on Mo)", "program": "dft", "known_error": "On oxides and halides with a U in our tests, it missed measured formation enthalpies by 0.03 eV per atom and volumes by 1% on average. Its competing phases and elements may have used any of our builds. Put on one zero, their energies agreed within 0.13 meV per atom in nine of ten, but about one magnetic run in fifty ended in another state."}, "notes": ["The hull is built from a list of measured and predicted phases of these elements, in the same method. Most of those were relaxed by a learned potential and then loosely by DFT, which in a few left the potential's cell as it was.", "The energies of the metals with a U, and of O₂, F₂ and Cl₂, each have a shift that is fitted to measured formation enthalpies.", "A label such as O1 counts that element's sites, in the structure's order.", "The formation energy is relative to bcc Rb, Cr's fitted energy, Mo's fitted energy and O₂'s fitted energy.", "In our tests on oxides, the gap in r²SCAN with a U missed measured ones by 0.5 eV on average, and was about as often too wide as too narrow.", "r²SCAN+U can choose the wrong magnetic order, or give one to a crystal that really has none."], "caution": "Some of these results are doubtful; see the notes after them.", "values": {"formation_energy_eV_per_atom": -2.132, "energy_above_hull_meV_per_atom": 0, "band_gap_eV": 2.95, "gap_is_direct": false, "least_direct_gap_eV": 3.13, "density_g_per_cm3": 3.76, "volume_Å3_per_atom": 16.81, "magnetic_order": "ferromagnetic", "kind_of_order_is_decided_in_this_method": false, "net_moment_μB_per_formula_unit": 3.0, "dimensions_of_bonding": 3, "is_polar": false, "nearest_neighbours_Å": {"Mo–O": 1.72, "Cr–O": 1.96, "Rb–O": 3.08}, "neighbours": {"Rb": "12 O (6 at 3.08 and 6 at 3.22 Å) [distorted RbO₁₂ cuboctahedron]", "Cr": "6 O at 1.96 Å [CrO₆ octahedron]", "Mo": "4 O (1 at 1.72 and 3 at 1.78 Å) [MoO₄ tetrahedron]", "O1": "1 Mo at 1.72 Å and 3 Rb at 3.22 Å", "O2": "1 Mo at 1.78 Å, 1 Cr at 1.96 Å (Mo–O–Cr 150°) and 1 Rb at 3.08 Å"}, "shortest_distances_of_other_pairs_Å": {"Cr–Mo": 3.62, "Rb–Cr": 3.8, "Rb–Mo": 3.83}, "lowest_mixture_of_other_formulas": [{"formula": "Rb2Mo3O10", "space_group": "C2/c", "share_of_atoms": 0.625, "formation_energy_eV_per_atom": -2.081, "structure_is_from": "the Materials Project"}, {"formula": "Cr2Mo3O12", "space_group": "Pbcn", "share_of_atoms": 0.236, "formation_energy_eV_per_atom": -2.062, "structure_is_from": "the Materials Project"}, {"formula": "Cr2O3", "space_group": "R-3c", "share_of_atoms": 0.139, "formation_energy_eV_per_atom": -2.375, "structure_is_from": "the Materials Project"}], "energy_above_that_mixture_meV_per_atom": -15}, "structure": {"cell": {"a": 5.539, "c": 7.595}, "sites": [["Rb", "1a", 0, 0, 0], ["Cr", "1b", 0, 0, 0.5], ["Mo", "2d", "1/3", "2/3", 0.2776], ["O", "2d", "1/3", "2/3", 0.0507], ["O", "6g", 0.0935, 0.3213, 0.3481]], "relaxed_in": "r²SCAN+U (U = 1 eV on Cr and 2.7 eV on Mo)", "before_relaxation": {"source": "a calculated one from the Open Quantum Materials Database", "space_group": "P-3", "cell": {"a": 5.09, "c": 7.91}, "sites": [["Rb", "1a", 0, 0, 0], ["Cr", "1b", 0, 0, 0.5], ["Mo", "2d", "1/3", "2/3", 0.2824], ["O", "2d", "1/3", "2/3", 0.0616], ["O", "6g", 0.0113, 0.315, 0.3489]]}}, "notes_on_the_results": {"notes": ["DFT reaches this structure both by itself and after a learned potential has taken the relaxation's first steps. No distortion of lower symmetry was looked for, except any that an order of spins or orbitals brings, so the crystal may be unstable against one.", "The crystal's relaxation moved far from the starting structure.", "Through its 6 O, Cr shares corners with 6 Mo. Through its 4 O, Mo shares corners with 3 Cr. That count leaves out Rb.", "Another structure of this formula, one built by analogy with a form of KCrMo₂O₈, in space group C2/c, lies 4 meV per atom below the crystal, which counts as a tie, and its volume is about 4% larger.", "The magnetic order is undecided, since the lowest states are too close to rank with confidence.", "Occupations of the d shells' natural orbitals, out of 1 for each spin, with U = 1 eV on Cr and 2.7 eV on Mo: Cr, majority 0.96 × 3, 0.29 × 2 and minority 0.23 × 2, 0.09 × 3; Mo, majority 0.42 × 2, 0.40, 0.39 × 2 and minority 0.40 × 3, 0.37 × 2.", "The band gap runs from the top of the valence bands at L in the majority spin to the bottom of the conduction bands at Γ in the other. The least direct gap within one spin lies at a point near k = (0.44, −0.11, 0.44). Here k is in the reciprocal axes of the conventional cell."]}, "run_times": {"relaxation_and_ground_state": ["The learned potential PET-OMat, first guess at the structure, which DFT may not use (12 atoms): 8 s on 4 vCPUs (AMD EPYC).", "r²SCAN+U single point, 8 runs: from 6 s (12 atoms, 48 k-points, spin-polarised) to 28 s (24 atoms, 32 k-points, spin-polarised, light settings) on 4 vCPUs (Intel Xeon), summing to 1.8 min.", "r²SCAN+U single point, 8 runs (spin-polarised): from 9 s (24 atoms, 18 k-points, light settings) to 73 s (48 atoms, 16 k-points, light settings) on 16 vCPUs (Intel Xeon), summing to 3.4 min.", "r²SCAN+U relaxation, 4 runs (spin-polarised): from 5 s (12 atoms, 36 k-points, 2 steps) to 22 s (24 atoms, 36 k-points, 8 steps) on 16 vCPUs (Intel Xeon), summing to 49 s.", "r²SCAN+U relaxation (12 atoms, 36 k-points, spin-polarised, 7 steps): 25 s on 4 vCPUs (Intel Xeon).", "r²SCAN+U single point with band energies, 2 runs (12 atoms, 192 k-points, spin-polarised): 12 s (bands at 45 k-points) and 14 s (bands at 53 k-points) on 16 vCPUs (Intel Xeon).", "Together these used 84 vCPU-minutes."]}}